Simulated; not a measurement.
{"formula": "CaIn4SnS8", "space_group": "R3m", "property": "lattice thermal conductivity", "of": {"temperature_K": 600}, "method": {"name": "the phonons' Boltzmann equation with three-phonon, four-phonon and isotope scattering but none by electrons, and wave-like tunnelling between branches, on forces from r²SCAN+rVV10", "program": "The DFT code, phono3py 4.13 and FourPhonon 1.3, with our own scripts for the force constants", "known_error": "In our tests near 300 K, some in PBEsol, crystals that were too anharmonic for this method or had imaginary modes came out at 0.3 to 4 times the measured value."}, "notes": ["The crystal is taken as perfectly ordered, and any mixing of its elements on one kind of site, as in a solid solution, would usually lower the conductivity, and greatly if their masses differ widely.", "An element's sites are numbered in the order in which the structure lists them.", "The supercells' electrons are smeared by 0.2 eV, which weakens any anomaly that comes from the Fermi surface.", "Wavevectors q are in the reciprocal axes of the conventional cell.", "The values leave out spin–orbit coupling."], "caution": "Some of these results are doubtful; see the notes after them.", "structure": {"cell": {"a": 7.86, "c": 19.383}, "sites": [["Ca", "3a", 0, 0, 0], ["In", "3a", 0, 0, 0.2425], ["In", "9b", 0.1698, 0.8302, 0.4569], ["Sn", "3a", 0, 0, 0.6286], ["S", "3a", 0, 0, 0.3799], ["S", "3a", 0, 0, 0.8626], ["S", "9b", 0.1537, 0.8463, 0.717], ["S", "9b", 0.1734, 0.8266, 0.1984]], "relaxed_in": "r²SCAN+rVV10", "starting_structure": "a calculated one from the Alexandria database"}, "values": {"conductivity_W_per_m_K": null}, "ground_state": {"method": "r²SCAN+rVV10", "program": "dft", "energy_above_hull_meV_per_atom": 105, "magnetic_order": "none"}, "notes_on_the_results": {"notes": ["The conductivity isn't settled, since in displacements as large as thermal motion's at 600 K the cubic forces are 31.0% of the harmonic ones, and we trust force constants of the lattice at rest only up to 30%. The fitted force constants give no imaginary phonon.", "Its phonons' widths are on average 20.6% of their frequencies, counting none as over 100%, where we trust this perturbation theory only up to 8%. The solution itself came to 0.56 W/(m K), as a mean over directions. That and the figures below may be far off, and count as no values. In our tests, crystals that were too anharmonic mostly came out at 0.4 to 0.9 times their measured conductivities, but CuI at 4 times. The force constants were fitted to the forces in 100 randomly displaced supercells, without the long-range forces of Born charges, which need a gap.", "By direction, the solution came to 0.57 W/(m K) in the plane of a and b, and 0.56 along c.", "In r²SCAN+rVV10 the crystal has no gap, or one of under 0.1 eV. Heat that electrons carry, which is most of a good metal's, is left out, and so is their scattering of phonons. In our test, InAs, InSb and black phosphorus, whose calculated gaps are under 0.1 eV, came within 13% of their measured conductivities. Cu, TiC and θ-TaN came within 15% of the lattice's part in published calculations that have that scattering, but W was 4 times as high. Al was about 2 to 3.5 times as high as published even without it. TiN, HfN, TaC and NbC, which were checked for their high values, were 4 to 9 times as high as published lattice parts.", "The heat capacity is 1.65 MJ/(m³ K). In displacements as large as classical thermal motion's, the cubic forces are 31% of the harmonic ones. The strongest bonds set that figure, which says little of a loosely held atom. Over all the modes, most of which carry little heat, the phonons' widths are on average 20.6% of their frequencies. Four-phonon collisions make 18% of the scattering of those that carry the heat.", "Half of the heat is carried by phonons below 24 cm⁻¹, and nine tenths below 114, in a spectrum that reaches 368. Half is carried by free paths of over 4.2 nm, in modes that hold 0.43% of the heat capacity. Half is carried by phonons that are faster than 1.7 km/s, and half by those that live longer than 2.6 ps. These medians follow whichever modes still carry the heat, so more scattering can raise them.", "By frequency, in steps of 20 cm⁻¹ from zero, the shares of the heat are 35, 28, 10, 8, 8, 3, 2 and 2%, with 5% above 160. By branch, counted from the lowest at each wavevector, the first 6 carry 18, 31, 16, 3, 2 and 5%, and the other 36 together 25%.", "These are the 8 modes with the largest shares of the heat on this mesh of 729 wavevectors, each with its number of equivalent wavevectors, its frequency, speed and lifetime, and their joint share: branch 3 at q = (1/9, 0, 0), ×6, 24 cm⁻¹, 4.3 km/s, 5.6 ps, 9.7%; branch 2 at q = (1/9, 0, 0), ×6, 10 cm⁻¹, 2.0 km/s, 23 ps, 8.4%; branch 2 at q = (0, 1/9, 1/3), ×6, 16 cm⁻¹, 2.0 km/s, 12 ps, 4.0%; branch 2 at q = (1/9, 1/9, 1/3), ×12, 20 cm⁻¹, 2.2 km/s, 5.0 ps, 3.3%; branch 1 at q = (1/9, 0, 0), ×6, 7 cm⁻¹, 1.7 km/s, 13 ps, 3.3%; branch 3 at q = (0, 0, 1/3), ×2, 24 cm⁻¹, 3.8 km/s, 5.6 ps, 3.1%; branch 1 at q = (0, 1/9, 1/3), ×6, 14 cm⁻¹, 1.9 km/s, 8.3 ps, 2.5%; branch 2 at q = (1/9, 0, 1/3), ×6, 14 cm⁻¹, 1.9 km/s, 8.1 ps, 2.5%. The modes nearest Γ also stand for the longer waves that the mesh misses, so their shares, and those of the lowest frequencies, depend on the mesh. The four-phonon rates are sampled at random, so the lifetime and share of a mode that is scattered mostly that way can be far off.", "It would be 10% higher without four-phonon scattering, the same with one isotope of each element, and the same by relaxation times. Tunnelling between modes gives 68% of it, or 0.38 W/(m K), which is left out of the shares of the heat above. Our own correction for the longest sound waves, which phono3py's mesh samples poorly, gives 5% of the conductivity. In grains of 100 nm, whose walls scatter every phonon, it is 0.54 W/(m K), or 96% as much. That includes 0.38 W/(m K) of tunnelling, which was calculated again with the walls' scattering added to the modes' widths. Of the heat in those grains, tunnelling aside, half is carried below 25 cm⁻¹ and nine tenths below 122, and the lowest three branches carry 61%. Tunnelling isn't calculated again for the mean values without four-phonon scattering and with one isotope of each element, but is held at 0.38 W/(m K).", "By the fitted force constants, the lowest optical mode at Γ is 45 cm⁻¹, with 57% of its kinetic energy on In (56% on In2), 29% on Sn and 15% on S; and the lowest mode of the waves that double the cell, at q = (0, 1/2, 1), is 12 cm⁻¹, with 37% of its kinetic energy on S (18% on S3 and 16% on S4), 30% on Sn and 28% on In (28% on In2). Under 40 cm⁻¹ the fit can be off by tens of cm⁻¹, and can hide a weak instability. A mode can be low because its atoms are heavy, so these shares needn't show which atom is held most loosely.", "At 600 K its phonons are strongly damped. Heat then also shifts their frequencies, which is left out, and can change the value by a third or more.", "In its harmonic spectrum, by frozen waves, a mode at Γ or on the zone's boundary is too soft, beside the calculation's noise, to be sure of its frequency or that it's real.", "The remaining notes are on the crystal's structure and ground state.", "The ground state's Fermi level lies about 1.6 eV above a gap of about 0.4 eV, with 2 electrons between them for every 14 atoms."]}, "run_times": {"this_property": ["Drawing of randomly displaced supercells: 1 s on 4 vCPUs (AMD EPYC).", "r²SCAN+rVV10 single point, 104 runs: from 14 s (56 atoms, 16 k-points) to 86 s (70 atoms, 16 k-points) on 16 vCPUs, summing to 53 min.", "phono3py and FourPhonon, phonon Boltzmann transport with three-phonon scattering and randomly sampled four-phonon processes, after a fit of force constants to given forces (14 atoms, 729 three-phonon q-points): 6.1 min on 16 vCPUs (AMD EPYC).", "Together these used 16 vCPU-hours."]}}